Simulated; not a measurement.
{"formula": "Mg3Ni2Ag", "space_group": "P4/mmm", "property": "orbital make-up of the electronic states", "method": {"name": "r²SCAN, with Löwdin's projections of the states", "program": "our DFT code", "known_error": "In our tests on 61 crystals, our DFT code and VASP agreed within 0.05 eV on a centre and 1 point on a share nine times in ten, but another choice of orbitals often changes a share by 10 to 60% of itself, and typically moves a centre by 0.1 eV, or by 0.3 for an early metal's d and 0.7 for a metal's p."}, "notes": ["Our DFT code projects the states on free atoms' orbitals, made orthogonal by Löwdin's method, and our own script averages over energy, so counts and shares are approximate.", "A shell's centre is the mean energy of the middle 80% of its filled states, over all its element's atoms, and its marks are the means around their 10% and 90% points. Its count includes its share of the bonds, so a formally empty shell has one too.", "Energies are from the Fermi level, and states are counted down to −12 eV. A shell may have gaps between its marks, so its centre is a mean and needn't be a level. Weight in a distant band can pull a mark far out, and the centre too.", "Densities of states are of both spins, and are converged to about 5%, except beside narrow peaks and in dips. Those at the Fermi level are averaged over about 0.1 eV, so beside a steep edge they take in its tail."], "caution": "Some of these results are doubtful; see the notes after them.", "structure": {"cell": {"a": 3.016, "c": 10.026}, "sites": [["Mg", "1a", 0, 0, 0], ["Mg", "2g", 0, 0, 0.3051], ["Ni", "2h", 0.5, 0.5, 0.1511], ["Ag", "1d", 0.5, 0.5, 0.5]], "relaxed_in": "r²SCAN", "starting_structure": "a calculated one from the Alexandria database"}, "values": {"filled_shells": {"Ni 3d": {"electrons_per_atom": 9.1, "centre_eV": -1.66, "lower_mark_eV": -2.6, "upper_mark_eV": -1.0}, "Ag 4d": {"electrons_per_atom": 9.9, "centre_eV": -5.34, "lower_mark_eV": -6.1, "upper_mark_eV": -4.4}}, "states_at_the_fermi_level_per_eV_per_atom": 0.32, "mean_states_per_eV_per_atom_in_ranges_from_the_fermi_level": {"−1.5 to 0 eV": 1.14, "−0.3 to 0 eV": 0.35, "0 to 0.3 eV": 0.39, "0 to 1.5 eV": 0.33}, "shares_at_the_fermi_level_percent": {"Ni 3d": 37, "Ag 4d": 1, "the rest": 61}, "states_at_the_fermi_level_per_eV_per_atom_of_its_element": {"Ni 3d": 0.36, "Ag 4d": 0.029}}, "ground_state": {"method": "r²SCAN", "program": "our DFT code", "energy_above_hull_meV_per_atom": 48, "magnetic_order": "antiferromagnetic", "kind_of_order_is_decided_in_this_method": false}, "notes_on_the_results": {"notes": ["Within 1.5 eV of the Fermi level the density of states, per eV and atom and averaged over about 0.1 eV, is highest (2.77) at −1.45 eV. It stays above half of that from −1.93 to −1.02 eV, which reaches beyond those 1.5 eV. Within 1.5 eV of the Fermi level it is lowest (0.26) at the upper end of that range.", "The rest of the states lies in shells that aren't named, such as most elements' outer s, or in no orbital, as between the atoms. At the Fermi level it is so large that the named shells are a poor description. Most metals' empty p shells aren't projected on, so their neighbours' counts and shares take in part of that weight.", "The remaining notes are on the crystal's structure and ground state.", "The magnetic order is undecided, since the lowest states are too close to rank with confidence. DFT often gives a metal weak moments that the real one lacks, so this one's may not be real."]}, "run_times": {"this_property": ["Our DFT code, r²SCAN single point with density of states (6 atoms, 576 k-points, 3,388-point k-mesh for the density of states, spin-polarised): 36 s on 16 vCPUs (AMD EPYC)."]}}